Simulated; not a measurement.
{"formula": "BaCoNbO5", "space_group": "C2/c", "property": "altermagnetism and spin splitting", "method": {"name": "r²SCAN+U (U = 2.3 eV on Co)", "program": "dft", "known_error": "Its classing of a given order agreed with a second analysis for all 137 antiferromagnets in our tests, so it is as sure as the calculated order and structure."}, "notes": ["The remaining notes are on the crystal's structure and ground state.", "In our tests on oxides, the gap in r²SCAN with a U missed measured ones by 0.5 eV on average, and was about as often too wide as too narrow.", "r²SCAN+U can choose the wrong magnetic order, or give one to a crystal that really has none."], "values": {"is_altermagnet": false, "largest_spin_moment_within_a_sphere_μB": 2.84}, "structure": {"cell": {"a": 6.88, "b": 9.598, "c": 7.525, "beta": 111.66}, "sites": [["Ba", "4e", 0, 0.3306, 0.25], ["Co", "4e", 0, 0.6842, 0.25], ["Nb", "4a", 0, 0, 0], ["O", "4e", 0, 0.0559, 0.25], ["O", "8f", 0.0824, 0.1935, 0.5966], ["O", "8f", 0.1987, 0.4377, 0.9127]], "relaxed_in": "r²SCAN+U (U = 2.3 eV on Co)", "starting_structure": "a calculated one from the Alexandria database"}, "ground_state": {"method": "r²SCAN+U", "program": "dft", "energy_above_hull_meV_per_atom": 96, "magnetic_order": "antiferromagnetic"}, "notes_on_the_results": {"notes": ["In the calculated order, spins are parallel out to 4.25 Å, and opposed in all of the Co–Co pairs at 5.16 Å and in all at 5.90 Å. The real crystal's pattern can be another.", "It isn't an altermagnet, since a translation takes one spin's atoms to the other's, which makes the two spins' bands the same at every k-point. None of the orders that were searched is one."]}}